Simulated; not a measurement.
{"formula": "Sc5HfRu6", "space_group": "Immm", "property": "relaxed structure and formation energy", "method": {"name": "r²SCAN", "program": "dft", "known_error": "On alloys and other crystals with few anions or none in our tests, it missed measured formation enthalpies by 0.05 eV per atom and volumes by 1.5% on average. Its competing phases and elements may have used any of our builds. Put on one zero, their energies agreed within 0.13 meV per atom in nine of ten, but about one magnetic run in fifty ended in another state."}, "notes": ["A learned potential took the relaxation's first steps, and DFT finished it. No distortion of lower symmetry was looked for, except any that an order of spins or orbitals brings, so the crystal may be unstable against one.", "The values with spin–orbit coupling rest on a further run, with no atom moved. All the others leave it out.", "The hull is built from a list of measured and predicted phases of these elements, in the same method. Most of those were relaxed by a learned potential and then loosely by DFT, which in a few left the potential's cell as it was.", "In our tests the cohesive energies of 22 transition metals missed by 0.4 eV per atom on average, and a compound carries its elements' errors in proportion.", "The states at the Fermi level are averaged over about 0.1 eV.", "A label such as Sc1 counts that element's sites, in the structure's order.", "The formation energy is relative to hcp Sc (ferromagnetic in r²SCAN, unlike the real metal; the moments lower that metal by about 40 meV per Sc atom), hcp Hf and hcp Ru.", "Our list of phases has no other structure of this formula, so none was compared."], "values": {"formation_energy_eV_per_atom": -0.63, "energy_above_hull_meV_per_atom": 0, "cohesive_energy_eV_per_atom": 5.99, "band_gap_eV": 0.0, "states_at_fermi_level_per_eV_per_atom": 0.63, "unenhanced_sommerfeld_coefficient_mJ_per_K2_per_mol_of_atoms": 1.49, "density_g_per_cm3": 8.54, "volume_Å3_per_atom": 16.36, "magnetic_order": "none", "formation_energy_with_spin_orbit_eV_per_atom": -0.63, "band_gap_with_spin_orbit_eV": 0.0, "states_at_fermi_level_with_spin_orbit_per_eV_per_atom": 0.65, "dimensions_of_bonding": 3, "is_polar": false, "nearest_neighbours_Å": {"Hf–Ru": 2.75, "Sc–Ru": 2.76}, "neighbours": {"Sc1": "8 Ru (4 at 2.76 and 4 at 2.78 Å), 4 Sc at 3.19 Å and 2 Hf at 3.20 Å", "Sc2": "8 Ru (4 at 2.76 and 4 at 2.77 Å), 4 Sc (2 at 3.19 and 2 at 3.20 Å) and 2 Hf at 3.21 Å", "Sc3": "8 Ru at 2.78 Å and 6 Sc (4 at 3.19 and 2 at 3.20 Å)", "Hf": "8 Ru (4 at 2.75 and 4 at 2.76 Å) and 6 Sc (2 at 3.20 and 4 at 3.21 Å)", "Ru1": "2 Hf at 2.76 Å, 6 Sc (2 at 2.77 and 4 at 2.78 Å) and 6 Ru (1 at 3.16, 4 at 3.19 and 1 at 3.24 Å)", "Ru2": "1 Hf at 2.75 Å, 7 Sc (3 at 2.76, 1 at 2.77 and 3 at 2.78 Å) and 6 Ru (1 at 3.17, 2 at 3.19 and 3 at 3.22 Å)"}, "lowest_mixture_of_other_formulas": [{"formula": "Sc3HfRu4", "space_group": "R-3m", "share_of_atoms": 0.667, "formation_energy_eV_per_atom": -0.666, "structure_is_from": "Alexandria"}, {"formula": "ScRu", "space_group": "Pm-3m", "share_of_atoms": 0.333, "formation_energy_eV_per_atom": -0.559, "structure_is_from": "the Materials Project"}], "energy_above_that_mixture_meV_per_atom": 0}, "structure": {"cell": {"a": 4.524, "b": 6.396, "c": 13.567}, "sites": [["Sc", "2a", 0, 0, 0], ["Sc", "4i", 0, 0, 0.3319], ["Sc", "4j", 0.5, 0, 0.1662], ["Hf", "2d", 0.5, 0, 0.5], ["Ru", "4h", 0, 0.2466, 0.5], ["Ru", "8l", 0, 0.2519, 0.1654]], "relaxed_in": "r²SCAN", "before_relaxation": {"source": "a calculated one from the Alexandria database", "space_group": "Immm", "cell": {"a": 4.556, "b": 6.444, "c": 13.583}, "sites": [["Sc", "2a", 0, 0, 0], ["Sc", "4i", 0, 0, 0.3316], ["Sc", "4j", 0.5, 0, 0.1662], ["Hf", "2d", 0.5, 0, 0.5], ["Ru", "4h", 0, 0.2463, 0.5], ["Ru", "8l", 0, 0.2521, 0.1653]]}}, "notes_on_the_results": {"notes": ["The relaxed crystal is itself among the listed phases, one from Alexandria.", "No lower state came from starting with parallel or opposed spins."]}, "run_times": {"relaxation_and_ground_state": ["The learned potential PET-MAD, first guess at the structure, which DFT may not use (12 atoms): 11 s on 4 vCPUs (AMD EPYC).", "r²SCAN single point, 9 runs (12 atoms): from 10 s (160 k-points, light settings) to 41 s (160 k-points, spin-polarised, light settings) on 4 vCPUs (AMD EPYC), summing to 4.0 min.", "r²SCAN single point, 2 runs: 12 s (12 atoms, 480 k-points) and 31 s (24 atoms, 80 k-points, spin-polarised, light settings) on 16 vCPUs (AMD EPYC).", "r²SCAN relaxation, 2 runs (12 atoms): 11 s (192 k-points, 5 steps) and 13 s (480 k-points, 3 steps) on 16 vCPUs (AMD EPYC).", "r²SCAN single point with band energies (12 atoms, 240 k-points, bands at 220 k-points): 30 s on 16 vCPUs (Intel Xeon).", "r²SCAN single point with density of states (12 atoms, 135 k-points, 1,080-point k-mesh for the density of states): 15 s on 16 vCPUs (AMD EPYC).", "r²SCAN+SOC single point with density of states (12 atoms, 135 k-points, 1,080-point k-mesh for the density of states): 41 s on 16 vCPUs (AMD EPYC).", "Together these used 58 vCPU-minutes."]}}